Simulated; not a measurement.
{"formula": "K2P2S6", "space_group": "Immm", "property": "Bader charges", "method": {"name": "r²SCAN+rVV10, with Bader's analysis of the density", "program": "our DFT code", "known_error": "In our tests on over 100 crystals, our DFT code's and VASP's mean charges of an element differed by 0.01 e in the median, and by about 0.3 e at most, in perchlorates, where our DFT code's match a calculation with all the electrons."}, "notes": ["Sites are numbered by element in the order of the structure's list, and are given only where an element's atoms differ by 0.05 e or more.", "A Bader charge is not an oxidation state: in a salt it's usually smaller, and in an alloy it also counts how the atoms share the space.", "Our own script averages the atoms' charges, and gives any maximum of the density on a bond between two like atoms of a non-metal or metalloid to those atoms.", "The remaining notes are on the crystal's structure and ground state.", "The gap in r²SCAN+rVV10 is typically 20 to 30% too narrow, by our tests."], "values": {"mean_charges_e": {"K": 0.85, "P": 1.75, "S": -0.87}, "charges_of_unlike_sites_e": {"S1": -0.64, "S2": -0.98}, "mean_basin_volumes_Å3": {"K": 21.8, "P": 10.1, "S": 31.3}}, "structure": {"cell": {"a": 6.828, "b": 8.12, "c": 9.082}, "sites": [["K", "4g", 0, 0.2581, 0], ["P", "4i", 0, 0, 0.3383], ["S", "4h", 0, 0.1926, 0.5], ["S", "8m", 0.2478, 0, 0.2267]], "relaxed_in": "r²SCAN+rVV10", "starting_structure": "a calculated one from the Materials Project"}, "ground_state": {"method": "r²SCAN+rVV10", "program": "our DFT code", "energy_above_hull_meV_per_atom": 0, "magnetic_order": "none"}, "run_times": {"this_property": ["Our DFT code, r²SCAN+rVV10 single point with Bader charges (10 atoms, 144 k-points): 19 s on 4 vCPUs (AMD EPYC)."]}}